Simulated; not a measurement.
{"formula": "Ge2P2S6", "space_group": "P2_1/c", "property": "relaxed structure and formation energy", "method": {"name": "r²SCAN", "program": "dft", "known_error": "On compounds other than oxides and halides in our tests, it missed measured formation enthalpies by 0.06 eV per atom and volumes by 1.6% on average. Its competing phases and elements may have used one too. Put on one zero, their energies agreed within 0.13 meV per atom in nine of ten, but about one magnetic run in fifty ended in another state."}, "notes": ["A learned potential took the relaxation's first steps, and DFT finished it. No distortion of lower symmetry was looked for, except any that an order of spins or orbitals brings, so the crystal may be unstable against one.", "The hull is built from a list of measured and predicted phases of these elements, in the same method. Most of those were relaxed by a learned potential and then loosely by DFT, which in a few left the potential's cell as it was.", "A label such as S1 counts that element's sites, in the structure's order.", "The gap in r²SCAN is typically 20 to 30% too narrow, by our tests."], "structure": {"cell": {"a": 6.346, "b": 7.65, "c": 11.441, "beta": 123.63}, "sites": [["Ge", "4e", 0.2522, 0.1827, 0.2061], ["P", "4e", 0.3734, 0.6021, 0.4231], ["S", "4e", 0.1416, 0.0094, 0.732], ["S", "4e", 0.1818, 0.6905, 0.5076], ["S", "4e", 0.4017, 0.2006, 0.5665]], "relaxed_in": "r²SCAN", "before_relaxation": {"source": "a guess, made by putting other elements into another crystal's structure, and relaxing or resizing it with learned potentials", "space_group": "P2_1/c", "cell": {"a": 6.396, "b": 7.619, "c": 11.33, "beta": 123.31}, "sites": [["Ge", "4e", 0.2451, 0.1816, 0.2031], ["P", "4e", 0.3727, 0.6021, 0.4226], ["S", "4e", 0.1391, 0.0097, 0.7308], ["S", "4e", 0.1859, 0.6898, 0.5109], ["S", "4e", 0.404, 0.1999, 0.5678]]}}, "values": {"formation_energy_eV_per_atom": -0.273, "energy_above_hull_meV_per_atom": 46, "cohesive_energy_eV_per_atom": 3.5, "band_gap_eV": 2.27, "gap_is_direct": true, "least_direct_gap_eV": 2.27, "density_g_per_cm3": 2.87, "volume_Å3_per_atom": 23.12, "magnetic_order": "none", "dimensions_of_bonding": 3, "is_polar": false, "nearest_neighbours_Å": {"P–S": 2.03, "Ge–S": 2.43}, "neighbours": {"Ge": "3 S (1 at 2.43, 1 at 2.47 and 1 at 2.52 Å) [GeS₃ trigonal pyramid]", "P": "3 S (1 at 2.03 and 2 at 2.04 Å) and 1 P at 2.23 Å", "S1": "1 P at 2.03 Å and 1 Ge at 2.52 Å (P–S–Ge 116°)", "S2": "1 P at 2.04 Å and 1 Ge at 2.47 Å (P–S–Ge 99°)", "S3": "1 P at 2.04 Å and 1 Ge at 2.43 Å (P–S–Ge 102°)"}, "lowest_mixture_of_other_formulas": [{"formula": "GeS2", "space_group": "P2_1/c", "share_of_atoms": 0.6, "formation_energy_eV_per_atom": -0.402, "structure_is_from": "the Materials Project"}, {"formula": "PS", "space_group": "P2_1/c", "share_of_atoms": 0.4, "formation_energy_eV_per_atom": -0.194, "structure_is_by_analogy": true}], "energy_above_that_mixture_meV_per_atom": 46}, "notes_on_the_results": {"notes": ["Through its 3 S, Ge shares corners with 3 P. Through its 3 S, P shares corners with 3 Ge.", "The formation energy is relative to diamond Ge, black P (measured enthalpies usually start from red P or else from white P, which lies higher) and orthorhombic S₈.", "Another structure of this formula, one built by analogy with a form of SnPS₃, in space group Pc, whose strongest bonds, judged by their lengths, form layers, lies 19 meV per atom below the crystal. That structure has a formation energy of −0.291 eV per atom and 25.0 Å³ per atom, and is listed with 20 atoms in its primitive cell. On its own mesh of k-points, that structure's gap is 2.6 eV in r²SCAN.", "The PS in the mixture lies 30 meV per atom below a measured form, which is in space group C2/c (COD 2106562).", "The relaxed crystal is itself among the listed phases, one built by analogy with a form of SnPS₃.", "No moments survive from a start with parallel spins.", "The band gap is direct, at the zone-boundary point k = (0.5, 0, 0). Here k is in the reciprocal axes of the conventional cell."]}, "run_times": {"relaxation_and_ground_state": ["The learned potential PET-MAD, first guess at the structure, which DFT may not use (20 atoms): 15 s on 4 vCPUs (AMD EPYC).", "r²SCAN single point (20 atoms, 24 k-points, spin-polarised): 17 s on 4 vCPUs (AMD EPYC).", "r²SCAN single point (20 atoms, 80 k-points): 11 s on 16 vCPUs (AMD EPYC).", "r²SCAN relaxation (20 atoms, 24 k-points, 7 steps): 14 s on 16 vCPUs (AMD EPYC).", "r²SCAN single point with band energies, 2 runs (20 atoms, 24 k-points): 7 s (bands at 16 k-points) and 15 s (bands at 74 k-points) on 16 vCPUs (AMD EPYC).", "r²SCAN single point with band energies (20 atoms, 24 k-points, bands at 9 k-points): 24 s on 4 vCPUs (AMD EPYC).", "Together these used 16 vCPU-minutes."]}}